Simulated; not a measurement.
{"material": "amorphous Be₀.₇Nb₀.₃O₁.₄₅ on Si", "family": "amorphous insulators on silicon, germanium and other cubic channels", "design": {"channel": "Si", "host": "Be", "guest": "Nb", "share": 0.3, "nitrogen": 0}, "what": "one periodic stack of amorphous Be₀.₇Nb₀.₃O₁.₄₅ and Si(001), with two interfaces", "formula": "Be37Nb16O93Si88", "method": "A stack is periodic, with two abrupt interfaces on Si(001), and has no native oxide, interlayer, hydrogen or fixed charge. The insulator has just enough extra anions to take the electrons of the faces' cut bonds. The insulator was melted and quenched between the faces by the learned potential PET-MAD, with every mass set to 25 u, under restraints that keep the channel whole, its back bonds free of anions, the anions apart and the film unpolarised. Then r²SCAN relaxed it for up to about eight steps at one k-point, with the channel's inner planes held, and lined up the two sides by the potentials at their atoms. The insulator's edges are medians over 6 cells of the glass alone, which PET-MAD quenched and r²SCAN relaxed. They are from PBE0 with 1/ε∞ of exact exchange, in one snapshot of PET-MAD's zero-point and 300 K vibrations. The channel's edges are HSE06's at r²SCAN's lattice, with the valence edge raised as spin–orbit coupling raises r²SCAN's. The code is our DFT code, but for the channel's lattice and spin–orbit shift and the glass's ε∞, which are VASP's.", "check_against_measurements": {"summary": "This method failed its check, against internal photoemission from one group on 12 channels and photoemission from seven groups on silicon. Between channels, a change in the insulator's conduction edge over the channel's valence edge was 0.68 eV off (root mean square), where 0.5 was allowed and predicting no change gives 0.70. A change of insulator was 0.69 eV off for electrons, against 0.64, and 0.87 for holes, against 0.92. Without silica, both were about twice as far off as predicting no change. Against internal photoemission, the conduction edges of insulators other than silica lay 0.5 eV too low on silicon, on average, and 0.5 eV too high on germanium. Barriers for holes were 0.7 eV too high on average, and Al₂O₃'s and HfO₂'s on silicon 0.9 to 2.3 eV too high. Nine of the alloy channels weren't compared, SiGe among them. The channel's gap, which the barrier for electrons subtracts, is unchecked, as are the density, the permittivity and the bonds.", "properties": {}}, "caveats": ["The potential feels no long-range field, and it sets where the ions near the interface end up, and so the interface's dipole. Melting eight pairs again in r²SCAN moved their mean barriers by up to 0.7 eV, and the standard errors leave that out.", "A stack has a gap if r²SCAN gives it over 0.3 eV at its one k-point. The others are averaged in, and the mean is unsound if they are the majority.", "By our own rule, a cell is partly crystallised if its cations' strongest Bragg peak is over half a perfect crystal's. Glassy ones have 0.15 to 0.4 of it, and some lie between.", "The hybrid's gaps of these glasses can miss those of real films by about 2 eV either way. Silica's is 9.9 eV against a measured 8.9 (Afanas'ev and Stesmans, 2000)."], "this_stack": {"electron_barrier_ev": null, "hole_barrier_ev": null, "r2scan_gap_at_one_k_point_ev": 0.263}, "mean_of_all_stacks": {"electron_barrier_ev": null, "hole_barrier_ev": null, "percent_with_a_gap": 20.0}, "partly_crystallised": false, "strongest_bragg_peak_of_the_cations": 0.178, "mean_atom_of_the_channel_faces": {"bonds_to_insulator_anions": 2.0, "bonds_to_insulator_cations": 0.0, "bonds_along_the_face": 0.0, "share_with_under_four_bonds": 0.0}, "largest_force_left_ev_angstrom": 0.151, "quench_ps": 14.4, "structure_from_learned_potential": {"lattice_angstrom": [[10.88, 0.0, 0.0], [0.0, 10.88, 0.0], [0.0, 0.0, 29.858]], "sites_fractional": [["Si", 0.0361, 0.016, 0.4568], ["Si", 0.2335, 0.2347, 0.4606], ["Si", 0.9781, 0.4736, 0.4568], ["Si", 0.283, 0.7636, 0.4528], ["Si", 0.4831, 0.9739, 0.4478], ["Si", 0.7683, 0.2673, 0.4572], ["Si", 0.5265, 0.53, 0.4602], ["Si", 0.7321, 0.737, 0.4529], ["Si", 0.1248, 0.371, 0.4118], ["Si", 0.3738, 0.1299, 0.4113], ["Si", 0.1314, 0.8706, 0.4104], ["Si", 0.3837, 0.6192, 0.409], ["Si", 0.6254, 0.3778, 0.4136], ["Si", 0.8792, 0.1208, 0.4137], ["Si", 0.6255, 0.8689, 0.4045], ["Si", 0.8759, 0.6215, 0.4113], ["Si", 0.9997, 0.2479, 0.3654], ["Si", 0.2518, 0.0018, 0.3646], ["Si", 0.9999, 0.7488, 0.3658], ["Si", 0.2491, 0.4972, 0.3658], ["Si", 0.5008, 0.2534, 0.3663], ["Si", 0.7537, 0.0019, 0.365], ["Si", 0.499, 0.7461, 0.3616], ["Si", 0.7491, 0.4998, 0.3652], ["Si", 0.125, 0.125, 0.3188], ["Si", 0.375, 0.375, 0.3188], ["Si", 0.125, 0.625, 0.3188], ["Si", 0.375, 0.875, 0.3188], ["Si", 0.625, 0.125, 0.3188], ["Si", 0.875, 0.375, 0.3188], ["Si", 0.625, 0.625, 0.3188], ["Si", 0.875, 0.875, 0.3188], ["Si", 0.0, 0.0, 0.2733], ["Si", 0.25, 0.25, 0.2733], ["Si", 0.0, 0.5, 0.2733], ["Si", 0.25, 0.75, 0.2733], ["Si", 0.5, 0.0, 0.2733], ["Si", 0.75, 0.25, 0.2733], ["Si", 0.5, 0.5, 0.2733], ["Si", 0.75, 0.75, 0.2733], ["Si", 0.125, 0.375, 0.2277], ["Si", 0.375, 0.125, 0.2277], ["Si", 0.125, 0.875, 0.2277], ["Si", 0.375, 0.625, 0.2277], ["Si", 0.625, 0.375, 0.2277], ["Si", 0.875, 0.125, 0.2277], ["Si", 0.625, 0.875, 0.2277], ["Si", 0.875, 0.625, 0.2277], ["Si", 0.0, 0.25, 0.1822], ["Si", 0.25, 0.0, 0.1822], ["Si", 0.0, 0.75, 0.1822], ["Si", 0.25, 0.5, 0.1822], ["Si", 0.5, 0.25, 0.1822], ["Si", 0.75, 0.0, 0.1822], ["Si", 0.5, 0.75, 0.1822], ["Si", 0.75, 0.5, 0.1822], ["Si", 0.125, 0.125, 0.1366], ["Si", 0.375, 0.375, 0.1366], ["Si", 0.125, 0.625, 0.1366], ["Si", 0.375, 0.875, 0.1366], ["Si", 0.625, 0.125, 0.1366], ["Si", 0.875, 0.375, 0.1366], ["Si", 0.625, 0.625, 0.1366], ["Si", 0.875, 0.875, 0.1366], ["Si", 0.0054, 0.9997, 0.091], ["Si", 0.245, 0.2509, 0.0898], ["Si", 0.0042, 0.4971, 0.0905], ["Si", 0.2517, 0.7483, 0.0886], ["Si", 0.4993, 0.001, 0.0902], ["Si", 0.7469, 0.2485, 0.0908], ["Si", 0.4999, 0.503, 0.0894], ["Si", 0.7481, 0.746, 0.0925], ["Si", 0.123, 0.3736, 0.0411], ["Si", 0.3706, 0.1267, 0.0446], ["Si", 0.1273, 0.8757, 0.0427], ["Si", 0.3794, 0.6267, 0.0404], ["Si", 0.6191, 0.3713, 0.0443], ["Si", 0.8785, 0.1247, 0.0474], ["Si", 0.6205, 0.8641, 0.047], ["Si", 0.8702, 0.6181, 0.0481], ["Si", 0.9734, 0.264, 0.9963], ["Si", 0.2792, 0.9784, 0.9972], ["Si", 0.9661, 0.7696, 0.0059], ["Si", 0.2628, 0.49, 0.9958], ["Si", 0.4623, 0.2781, 0.9988], ["Si", 0.7654, 0.9763, 0.0089], ["Si", 0.4902, 0.7695, 0.9911], ["Si", 0.7669, 0.4756, 0.0012], ["O", 0.2387, 0.5566, 0.8206], ["Be", 0.2331, 0.8022, 0.6858], ["Be", 0.8242, 0.1297, 0.8303], ["Nb", 0.196, 0.3126, 0.705], ["O", 0.4905, 0.6434, 0.7581], ["O", 0.6603, 0.6665, 0.6469], ["O", 0.5673, 0.9072, 0.8687], ["Be", 0.0261, 0.469, 0.5486], ["Be", 0.4913, 0.4201, 0.5529], ["O", 0.6786, 0.5661, 0.8722], ["O", 0.9073, 0.6392, 0.6477], ["O", 0.8786, 0.8533, 0.7846], ["O", 0.6315, 0.6347, 0.471], ["O", 0.4668, 0.2299, 0.8551], ["Be", 0.7369, 0.2166, 0.8953], ["Be", 0.6908, 0.7551, 0.6063], ["Be", 0.701, 0.3414, 0.6878], ["O", 0.0058, 0.7154, 0.956], ["O", 0.6901, 0.0422, 0.9701], ["Be", 0.0729, 0.1385, 0.6443], ["Nb", 0.479, 0.5004, 0.7286], ["O", 0.2838, 0.2951, 0.5066], ["Be", 0.5347, 0.7506, 0.7928], ["O", 0.133, 0.3947, 0.5704], ["O", 0.3342, 0.8489, 0.6457], ["O", 0.6229, 0.1216, 0.8944], ["Nb", 0.9502, 0.8137, 0.9025], ["O", 0.7918, 0.7258, 0.5748], ["Be", 0.001, 0.8221, 0.8024], ["Be", 0.0535, 0.9225, 0.6694], ["O", 0.7632, 0.4107, 0.8017], ["Nb", 0.1841, 0.9565, 0.8937], ["Nb", 0.3211, 0.9538, 0.7801], ["Be", 0.6356, 0.0058, 0.6028], ["O", 0.7859, 0.2447, 0.7178], ["Nb", 0.45, 0.1808, 0.679], ["Be", 0.8443, 0.3889, 0.6016], ["O", 0.5031, 0.211, 0.9519], ["O", 0.1453, 0.0216, 0.6489], ["O", 0.0101, 0.7508, 0.5752], ["O", 0.8732, 0.6146, 0.8154], ["O", 0.3828, 0.0891, 0.6343], ["O", 0.8571, 0.9934, 0.5757], ["O", 0.1636, 0.0543, 0.7861], ["Be", 0.2024, 0.7187, 0.763], ["O", 0.8549, 0.1592, 0.8792], ["O", 0.1888, 0.7966, 0.9134], ["Be", 0.5434, 0.2563, 0.8988], ["O", 0.0403, 0.5213, 0.5019], ["O", 0.2371, 0.6842, 0.7156], ["O", 0.0024, 0.9422, 0.5026], ["Nb", 0.4876, 0.7623, 0.6496], ["O", 0.7588, 0.4192, 0.6442], ["Nb", 0.5456, 0.0602, 0.8371], ["Be", 0.6918, 0.2421, 0.5579], ["O", 0.9203, 0.1789, 0.7961], ["Be", 0.2785, 0.4358, 0.791], ["O", 0.2952, 0.1798, 0.716], ["Nb", 0.8971, 0.8567, 0.5442], ["Nb", 0.0464, 0.5716, 0.8249], ["O", 0.129, 0.2694, 0.6463], ["O", 0.0153, 0.4026, 0.8115], ["Be", 0.3295, 0.6711, 0.8273], ["O", 0.4294, 0.5866, 0.6661], ["O", 0.46, 0.6945, 0.845], ["O", 0.1984, 0.4791, 0.6574], ["Be", 0.6426, 0.3549, 0.6205], ["O", 0.0412, 0.8639, 0.8492], ["O", 0.3089, 0.971, 0.8524], ["O", 0.3633, 0.4404, 0.5814], ["O", 0.504, 0.9027, 0.7814], ["O", 0.0616, 0.2679, 0.7397], ["O", 0.8166, 0.2555, 0.5847], ["Be", 0.8437, 0.1238, 0.6044], ["O", 0.4133, 0.1112, 0.7921], ["O", 0.8702, 0.3719, 0.988], ["O", 0.7927, 0.7137, 0.7297], ["O", 0.7888, 0.7943, 0.892], ["O", 0.4647, 0.4984, 0.5097], ["O", 0.2389, 0.0313, 0.9475], ["Be", 0.5778, 0.9421, 0.733], ["O", 0.994, 0.9718, 0.9202], ["O", 0.5438, 0.7372, 0.9404], ["O", 0.934, 0.1329, 0.6467], ["O", 0.045, 0.6268, 0.8831], ["Be", 0.9012, 0.6382, 0.5928], ["O", 0.6675, 0.7337, 0.8114], ["O", 0.4232, 0.3992, 0.776], ["O", 0.6926, 0.0966, 0.8122], ["Nb", 0.3329, 0.6191, 0.5543], ["O", 0.7023, 0.2151, 0.5027], ["Nb", 0.8121, 0.0759, 0.6926], ["O", 0.7204, 0.0591, 0.6423], ["O", 0.5294, 0.0737, 0.714], ["Be", 0.2836, 0.987, 0.6431], ["O", 0.3853, 0.3667, 0.6811], ["Be", 0.1091, 0.7389, 0.6128], ["Be", 0.5954, 0.1034, 0.9444], ["Be", 0.1328, 0.6597, 0.9306], ["Be", 0.9756, 0.129, 0.9078], ["O", 0.8938, 0.4712, 0.7227], ["Be", 0.7541, 0.5371, 0.8297], ["Be", 0.256, 0.3597, 0.5498], ["O", 0.2689, 0.9135, 0.7243], ["O", 0.2165, 0.4621, 0.7407], ["Nb", 0.1, 0.1928, 0.8105], ["O", 0.6256, 0.1076, 0.5681], ["O", 0.1066, 0.7974, 0.6586], ["O", 0.2443, 0.2972, 0.8098], ["O", 0.6412, 0.461, 0.7153], ["O", 0.7944, 0.8162, 0.4931], ["O", 0.0081, 0.2036, 0.9499], ["O", 0.5568, 0.0119, 0.4909], ["Be", 0.7973, 0.7316, 0.7888], ["O", 0.0953, 0.1272, 0.8685], ["O", 0.8604, 0.8691, 0.9889], ["Be", 0.2021, 0.5583, 0.7019], ["O", 0.7266, 0.9587, 0.7285], ["Nb", 0.6039, 0.7379, 0.8784], ["O", 0.9361, 0.943, 0.6999], ["O", 0.366, 0.3844, 0.9816], ["O", 0.9184, 0.4947, 0.5805], ["O", 0.1321, 0.1255, 0.4711], ["O", 0.6668, 0.3366, 0.9022], ["O", 0.4601, 0.6932, 0.5792], ["Be", 0.3871, 0.2489, 0.8124], ["Be", 0.3516, 0.4731, 0.6446], ["O", 0.7109, 0.5324, 0.9568], ["O", 0.5938, 0.2744, 0.6592], ["Nb", 0.789, 0.5938, 0.685], ["O", 0.5346, 0.8329, 0.6999], ["O", 0.8727, 0.37, 0.4708], ["O", 0.3881, 0.8797, 0.9841], ["O", 0.2695, 0.6949, 0.5016], ["Nb", 0.8798, 0.3482, 0.7651], ["Be", 0.1353, 0.3941, 0.6212], ["Be", 0.8426, 0.8634, 0.7344], ["O", 0.3762, 0.8768, 0.463], ["Be", 0.6242, 0.0987, 0.5179], ["O", 0.2142, 0.6552, 0.594], ["O", 0.2062, 0.5599, 0.9536], ["O", 0.285, 0.7837, 0.798], ["Be", 0.6862, 0.4735, 0.912], ["O", 0.0703, 0.7045, 0.7821], ["O", 0.6025, 0.3587, 0.5719], ["O", 0.5999, 0.8665, 0.6102]]}, "structure_after_r2scan": {"lattice_angstrom": [[10.88, 0.0, 0.0], [0.0, 10.88, 0.0], [0.0, 0.0, 29.858]], "sites_fractional": [["Si", 0.0353, 0.0214, 0.4561], ["Si", 0.2311, 0.2375, 0.4606], ["Si", 0.975, 0.4768, 0.4556], ["Si", 0.281, 0.7691, 0.452], ["Si", 0.4822, 0.9756, 0.4478], ["Si", 0.7677, 0.272, 0.4564], ["Si", 0.5237, 0.5367, 0.4602], ["Si", 0.7276, 0.7408, 0.4518], ["Si", 0.1226, 0.3728, 0.4121], ["Si", 0.3728, 0.1322, 0.4124], ["Si", 0.1288, 0.8743, 0.4104], ["Si", 0.3802, 0.6221, 0.4092], ["Si", 0.6226, 0.3814, 0.4143], ["Si", 0.8768, 0.1229, 0.414], ["Si", 0.6222, 0.8719, 0.4039], ["Si", 0.8732, 0.6251, 0.4115], ["Si", 0.9994, 0.2479, 0.3652], ["Si", 0.2524, 0.003, 0.3647], ["Si", 0.9995, 0.7496, 0.3655], ["Si", 0.2483, 0.4972, 0.3656], ["Si", 0.5003, 0.2537, 0.3664], ["Si", 0.7534, 0.0022, 0.3646], ["Si", 0.4983, 0.7458, 0.3613], ["Si", 0.7483, 0.501, 0.3652], ["Si", 0.125, 0.125, 0.3188], ["Si", 0.375, 0.375, 0.3188], ["Si", 0.125, 0.625, 0.3188], ["Si", 0.375, 0.875, 0.3188], ["Si", 0.625, 0.125, 0.3188], ["Si", 0.875, 0.375, 0.3188], ["Si", 0.625, 0.625, 0.3188], ["Si", 0.875, 0.875, 0.3188], ["Si", 0.0, 0.0, 0.2733], ["Si", 0.25, 0.25, 0.2733], ["Si", 0.0, 0.5, 0.2733], ["Si", 0.25, 0.75, 0.2733], ["Si", 0.5, 0.0, 0.2733], ["Si", 0.75, 0.25, 0.2733], ["Si", 0.5, 0.5, 0.2733], ["Si", 0.75, 0.75, 0.2733], ["Si", 0.125, 0.375, 0.2277], ["Si", 0.375, 0.125, 0.2277], ["Si", 0.125, 0.875, 0.2277], ["Si", 0.375, 0.625, 0.2277], ["Si", 0.625, 0.375, 0.2277], ["Si", 0.875, 0.125, 0.2277], ["Si", 0.625, 0.875, 0.2277], ["Si", 0.875, 0.625, 0.2277], ["Si", 0.0, 0.25, 0.1822], ["Si", 0.25, 0.0, 0.1822], ["Si", 0.0, 0.75, 0.1822], ["Si", 0.25, 0.5, 0.1822], ["Si", 0.5, 0.25, 0.1822], ["Si", 0.75, 0.0, 0.1822], ["Si", 0.5, 0.75, 0.1822], ["Si", 0.75, 0.5, 0.1822], ["Si", 0.125, 0.125, 0.1366], ["Si", 0.375, 0.375, 0.1366], ["Si", 0.125, 0.625, 0.1366], ["Si", 0.375, 0.875, 0.1366], ["Si", 0.625, 0.125, 0.1366], ["Si", 0.875, 0.375, 0.1366], ["Si", 0.625, 0.625, 0.1366], ["Si", 0.875, 0.875, 0.1366], ["Si", 0.0036, 0.0016, 0.0908], ["Si", 0.2444, 0.253, 0.0898], ["Si", 0.0039, 0.4984, 0.0908], ["Si", 0.2519, 0.7494, 0.089], ["Si", 0.4997, 0.0019, 0.0905], ["Si", 0.7471, 0.2481, 0.0905], ["Si", 0.4999, 0.5031, 0.09], ["Si", 0.7482, 0.7468, 0.093], ["Si", 0.1241, 0.3784, 0.041], ["Si", 0.373, 0.1304, 0.0448], ["Si", 0.1276, 0.8782, 0.0429], ["Si", 0.3804, 0.6283, 0.0412], ["Si", 0.6193, 0.373, 0.0445], ["Si", 0.8796, 0.1272, 0.0459], ["Si", 0.6242, 0.8679, 0.0475], ["Si", 0.8702, 0.6202, 0.0484], ["Si", 0.9749, 0.2717, 0.997], ["Si", 0.2804, 0.9825, 0.9988], ["Si", 0.9671, 0.7714, 0.0066], ["Si", 0.2645, 0.4946, 0.9961], ["Si", 0.4636, 0.2821, 0.9987], ["Si", 0.7674, 0.978, 0.0077], ["Si", 0.4893, 0.7749, 0.9948], ["Si", 0.7658, 0.4791, 0.0022], ["O", 0.2466, 0.5668, 0.8199], ["Be", 0.2228, 0.8152, 0.6824], ["Be", 0.8331, 0.1484, 0.8292], ["Nb", 0.2047, 0.3251, 0.7027], ["O", 0.4844, 0.6456, 0.7593], ["O", 0.6538, 0.6773, 0.6457], ["O", 0.5736, 0.9173, 0.8674], ["Be", 0.0248, 0.4819, 0.547], ["Be", 0.4879, 0.4303, 0.5535], ["O", 0.6846, 0.5853, 0.8743], ["O", 0.902, 0.6533, 0.6448], ["O", 0.8779, 0.8721, 0.7829], ["O", 0.6285, 0.6405, 0.4725], ["O", 0.4745, 0.2371, 0.8547], ["Be", 0.7426, 0.2306, 0.8951], ["Be", 0.6801, 0.7641, 0.6042], ["Be", 0.7025, 0.3555, 0.6874], ["O", 0.0076, 0.7192, 0.9561], ["O", 0.6891, 0.0374, 0.9682], ["Be", 0.0698, 0.1554, 0.6422], ["Nb", 0.475, 0.5025, 0.7296], ["O", 0.2809, 0.2986, 0.5072], ["Be", 0.5399, 0.7518, 0.7932], ["O", 0.1332, 0.4109, 0.5696], ["O", 0.3303, 0.8681, 0.6478], ["O", 0.6322, 0.1319, 0.8939], ["Nb", 0.9489, 0.828, 0.9058], ["O", 0.7831, 0.736, 0.5736], ["Be", 0.9991, 0.843, 0.8031], ["Be", 0.0498, 0.941, 0.6671], ["O", 0.7637, 0.4443, 0.7997], ["Nb", 0.181, 0.9706, 0.8956], ["Nb", 0.3243, 0.9652, 0.7829], ["Be", 0.6324, 0.0139, 0.6018], ["O", 0.7898, 0.2616, 0.7183], ["Nb", 0.4551, 0.1887, 0.6747], ["Be", 0.8434, 0.4047, 0.6019], ["O", 0.5084, 0.2177, 0.9512], ["O", 0.1436, 0.0394, 0.6478], ["O", 0.0024, 0.7575, 0.5728], ["O", 0.8845, 0.6395, 0.8138], ["O", 0.38, 0.1045, 0.6298], ["O", 0.85, 0.005, 0.5741], ["O", 0.17, 0.0779, 0.7856], ["Be", 0.2073, 0.7685, 0.7565], ["O", 0.8609, 0.1747, 0.8786], ["O", 0.1855, 0.8113, 0.9145], ["Be", 0.5489, 0.2655, 0.899], ["O", 0.0369, 0.5301, 0.5003], ["O", 0.2307, 0.6998, 0.7122], ["O", 0.9999, 0.948, 0.5025], ["Nb", 0.481, 0.7709, 0.6501], ["O", 0.7625, 0.433, 0.6447], ["Nb", 0.5566, 0.0722, 0.8359], ["Be", 0.6799, 0.2506, 0.555], ["O", 0.926, 0.2046, 0.7957], ["Be", 0.2871, 0.4473, 0.7917], ["O", 0.3012, 0.1902, 0.7132], ["Nb", 0.8896, 0.8667, 0.5421], ["Nb", 0.0556, 0.5969, 0.8231], ["O", 0.1276, 0.2842, 0.645], ["O", 0.0207, 0.4271, 0.8086], ["Be", 0.3388, 0.6784, 0.8248], ["O", 0.4249, 0.5976, 0.6667], ["O", 0.4679, 0.703, 0.8457], ["O", 0.2045, 0.4877, 0.6572], ["Be", 0.6627, 0.3424, 0.6169], ["O", 0.0317, 0.8803, 0.8513], ["O", 0.3005, 0.9803, 0.85], ["O", 0.3622, 0.4514, 0.5828], ["O", 0.5109, 0.9111, 0.7815], ["O", 0.0743, 0.2922, 0.7394], ["O", 0.7951, 0.2701, 0.5885], ["Be", 0.8329, 0.1316, 0.604], ["O", 0.4217, 0.121, 0.7918], ["O", 0.8684, 0.376, 0.9878], ["O", 0.7963, 0.7319, 0.7269], ["O", 0.7886, 0.8085, 0.8928], ["O", 0.4594, 0.5085, 0.5104], ["O", 0.2436, 0.0397, 0.9486], ["Be", 0.5769, 0.9501, 0.7321], ["O", 0.9986, 0.9877, 0.9222], ["O", 0.544, 0.7451, 0.9423], ["O", 0.9305, 0.1478, 0.6444], ["O", 0.0526, 0.6418, 0.8823], ["Be", 0.8952, 0.6513, 0.5898], ["O", 0.6758, 0.7198, 0.8075], ["O", 0.438, 0.3958, 0.7785], ["O", 0.7016, 0.1135, 0.811], ["Nb", 0.3298, 0.6299, 0.5536], ["O", 0.7012, 0.2183, 0.5023], ["Nb", 0.81, 0.0931, 0.6915], ["O", 0.7191, 0.0677, 0.641], ["O", 0.5213, 0.0755, 0.711], ["Be", 0.2804, 0.0038, 0.6398], ["O", 0.3957, 0.3726, 0.6772], ["Be", 0.1026, 0.7505, 0.6097], ["Be", 0.5993, 0.1087, 0.9436], ["Be", 0.1344, 0.667, 0.9307], ["Be", 0.9808, 0.1463, 0.9076], ["O", 0.8946, 0.4911, 0.7209], ["Be", 0.7431, 0.5859, 0.8255], ["Be", 0.2538, 0.3678, 0.549], ["O", 0.2406, 0.9129, 0.7312], ["O", 0.2519, 0.4754, 0.7382], ["Nb", 0.1058, 0.2126, 0.8107], ["O", 0.6186, 0.1155, 0.5675], ["O", 0.0991, 0.8159, 0.6546], ["O", 0.252, 0.3122, 0.8108], ["O", 0.6377, 0.4719, 0.7139], ["O", 0.7881, 0.8246, 0.492], ["O", 0.0139, 0.2182, 0.9496], ["O", 0.5573, 0.0116, 0.4912], ["Be", 0.8051, 0.7461, 0.7847], ["O", 0.0988, 0.1429, 0.8684], ["O", 0.8636, 0.871, 0.9864], ["Be", 0.2203, 0.5709, 0.7001], ["O", 0.7252, 0.9749, 0.727], ["Nb", 0.6042, 0.7483, 0.8829], ["O", 0.9349, 0.9623, 0.6988], ["O", 0.3664, 0.3875, 0.9813], ["O", 0.916, 0.506, 0.579], ["O", 0.1306, 0.1287, 0.4731], ["O", 0.6705, 0.3492, 0.9011], ["O", 0.4548, 0.7067, 0.5798], ["Be", 0.3991, 0.2652, 0.8105], ["Be", 0.3593, 0.4804, 0.6414], ["O", 0.7105, 0.5395, 0.9578], ["O", 0.6058, 0.2754, 0.6589], ["Nb", 0.7866, 0.6081, 0.6828], ["O", 0.532, 0.8371, 0.701], ["O", 0.8715, 0.3731, 0.4722], ["O", 0.387, 0.8826, 0.9848], ["O", 0.2635, 0.7031, 0.5019], ["Nb", 0.881, 0.3759, 0.7659], ["Be", 0.1379, 0.4093, 0.6203], ["Be", 0.8433, 0.8813, 0.7326], ["O", 0.376, 0.8791, 0.4645], ["Be", 0.6225, 0.1015, 0.5171], ["O", 0.2107, 0.6672, 0.5939], ["O", 0.2101, 0.5685, 0.9538], ["O", 0.3003, 0.7928, 0.7973], ["Be", 0.6913, 0.4855, 0.912], ["O", 0.0822, 0.7361, 0.7831], ["O", 0.5963, 0.3648, 0.5717], ["O", 0.5927, 0.8776, 0.6109]]}, "definitions": "The barrier for holes is the channel's valence edge less the insulator's, and that for electrons is the insulator's conduction edge less the channel's. By our own rule, the glass's valence edge passes over one filled level for every 20 anions, which in oxides usually puts it 0.2 to 0.7 eV under the highest, and with nitrogen can put it further. Its conduction edge passes over up to as many empty levels that are spread over fewer than ten atoms.", "notes_on_the_results": {"why_null": "Most of this design's stacks have no gap, so charge can cross their interfaces and pin the line-up. The mean barriers are left null, as are those of each stack with no gap."}, "run_times": ["r²SCAN and HSE06 on the channel's crystal in our DFT code (8 atoms): 26 s on 16 vCPUs (Intel Xeon).", "melt, quench and vibrations of the glass with PET-MAD, 6 runs (130 atoms): 1,190 to 4,133 s each on 4 vCPUs (AMD EPYC, Intel Xeon).", "r²SCAN relaxation of the glass in our DFT code, 6 runs (130 atoms): 104 to 1,177 s each on 16 vCPUs (AMD EPYC, Intel Xeon).", "levels of the glass in our DFT code, once with HSE06 and twice with dielectric-dependent PBE0, 6 runs (130 atoms): 264 to 456 s each on 16 vCPUs (AMD EPYC, Intel Xeon).", "melt and quench of the insulator on the channel with PET-MAD, 10 runs (234 atoms): 614 to 2,981 s each on 16 vCPUs (AMD EPYC, Intel Xeon).", "r²SCAN relaxation of the stack in our DFT code, 10 runs (234 atoms): 98 to 318 s each on 16 vCPUs (AMD EPYC, Intel Xeon)."]}